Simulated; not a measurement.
{"formula": "Ba4YCo3O12", "space_group": "C2/m", "property": "surface energy and work function", "of": {"face": "(0 0 1)", "terminations": ["Co, with BaO3 at 0.96 Å beneath it as cut", "3 O, with Ba at 0.12 Å beneath it as cut"]}, "method": {"name": "r²SCAN on a slab", "program": "dft", "known_error": "In our r²SCAN tests on four faces of Fe and Ni, work functions were 0.25 to 1.0 eV too low, and Fe's mean surface energy matched measurement; other magnets' are untested."}, "notes": ["The slab was started in the crystal's magnetic order, and no other was tried at the face.", "The surface stress is rough: in our test on one face of a metal, it went from 0.8 to 1.9 N/m with the mesh and the thickness.", "The moments are sizes, for each element's outermost atoms, however deep those lie. Each is within a sphere whose radius is about 0.4 of its atom's shortest bond, so a change in that bond at the face changes the value by that alone.", "The cut breaks 20.9 Ba–O (2.89 to 2.97 Å) and 10.5 Co–O (1.91 to 1.92 Å) bonds per nm², for the two new faces together.", "The slab's two sides differ, so its energy and stress are their means, and any pair of numbers is in the order of the terminations.", "The slab's atoms weren't shaken in DFT, so any distortion that orders the orbitals at the face may have been missed. In our tests with a U on six faces whose ions have a choice of orbitals, shaking lowered two surface energies, by 12 and 23%.", "The slab is bare and stoichiometric. A learned potential (PET-OMat) chose its cut and starting positions, from which r²SCAN relaxed it, with its middle held. A reconstruction may have been missed, and no other thickness was tried.", "The remaining notes are on the crystal's structure and ground state.", "Without a U, r²SCAN can turn an insulating oxide or halide with moments into a metal.", "r²SCAN can give a metal moments that are too large, or that the real one lacks, and can choose the wrong order."], "caution": "Some of these results are doubtful; see the notes after them.", "structure": {"cell": {"a": 9.964, "b": 5.749, "c": 9.98, "beta": 109.61}, "sites": [["Ba", "4i", 0.1292, 0, 0.3875], ["Ba", "4i", 0.2861, 0, 0.8585], ["Y", "2a", 0, 0, 0], ["Co", "2d", 0, 0.5, 0.5], ["Co", "4i", 0.4138, 0, 0.2392], ["O", "4i", 0.2252, 0, 0.1362], ["O", "4i", 0.3972, 0, 0.626], ["O", "8j", 0.0448, 0.269, 0.8647], ["O", "8j", 0.113, 0.2839, 0.6247]], "relaxed_in": "r²SCAN", "starting_structure": "a guess, made by putting other elements into another crystal's structure, and relaxing or resizing it with learned potentials", "slab": {"atoms": 40, "thickness_A": 18.8, "surface_cell": {"a": 5.75, "b": 5.75, "gamma": 120.0}}}, "values": {"mean_surface_energy_J_per_m2": 1.1, "work_function_eV": [4.59, 4.61], "mean_tensile_surface_stress_averaged_over_directions_N_per_m": -1.6, "outer_atoms_move_out_from_slab_middle_A": [{"Co": -0.43}, {"O": -0.19}], "moment_within_spheres_of_topmost_atoms_μB": [{"Co": 2.53}, {"Co": 1.49}], "their_moment_within_spheres_in_the_crystal_μB": [{"Co": 1.0}, {"Co": 0.89}]}, "ground_state": {"method": "r²SCAN", "program": "dft", "energy_above_hull_meV_per_atom": 5, "magnetic_order": "ferromagnetic", "kind_of_order_is_decided_in_this_method": false}, "notes_on_the_results": {"notes": ["In r²SCAN+U (U = 2.3 eV on Co) the crystal has a gap of 0.40 eV. Here it's relaxed and cut without the U, which our slabs keep only for closed shells, or for magnets with a clear gap. The slab's d or f electrons may still have settled in other orbitals than the crystal's, which isn't checked directly.", "The remaining notes are on the crystal's structure and ground state.", "The crystal's structure is within 0.1 Å of space group R-3m.", "The magnetic order is undecided, since the lowest states are too close to rank with confidence."]}, "run_times": {"this_property": ["The learned potential PET-OMat, first guess at the structure, which DFT may not use (20 atoms): 8 s on 4 vCPUs (AMD EPYC).", "The learned potential PET-OMat, screening and relaxations of candidate slabs, 4 runs: from 60 s (at most 96 atoms, 1 face) to 3.6 min (at most 160 atoms, 4 faces) on 16 vCPUs, summing to 11 min.", "r²SCAN relaxation in a fixed cell, 3 runs (spin-polarised, cell with vacuum): from 2.0 min (40 atoms, 49 k-points, 5 steps) to 8.8 min (60 atoms, 28 k-points, 11 steps) on 16 vCPUs (AMD EPYC), summing to 17 min.", "r²SCAN single point, 6 runs (spin-polarised): from 2.2 min (20 atoms, 700 k-points) to 7.5 min (60 atoms, 60 k-points, cell with vacuum) on 16 vCPUs (AMD EPYC), summing to 23 min.", "Together these used 14 vCPU-hours.", "These runs were for 3 cuts of its faces together."]}}